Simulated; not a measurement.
{"formula": "Na2Al(CO3)(PO4)", "space_group": "P2_1/m", "property": "band gap", "method": {"name": "HSE06, without phonons or spin–orbit coupling, but for the values that name the coupling", "program": "dft"}, "notes": ["Coordinates of k are in the reciprocal axes of the conventional cell."], "values": {"band_gap_eV": 7.11, "gap_type": "indirect, but nearly direct", "valence_top_at": "zone-boundary point k = (0.5, 0, −0.5)", "conduction_bottom_at": "Γ", "least_direct_gap_eV": 7.13, "least_direct_gap_at": "Γ", "band_gap_with_spin_orbit_eV": 7.11}, "structure": {"cell": {"a": 5.118, "b": 6.324, "c": 8.819, "beta": 91.93}, "sites": [["Na", "4f", 0.231, 0.0074, 0.2755], ["Al", "2e", 0.2161, 0.25, 0.8525], ["C", "2e", 0.2843, 0.25, 0.5881], ["P", "2e", 0.7232, 0.25, 0.0689], ["O", "2e", 0.0532, 0.25, 0.6444], ["O", "2e", 0.3307, 0.25, 0.4508], ["O", "2e", 0.4251, 0.25, 0.0283], ["O", "2e", 0.4679, 0.25, 0.6962], ["O", "2e", 0.8769, 0.25, 0.9216], ["O", "4f", 0.2067, 0.5528, 0.838]], "relaxed_in": "r²SCAN", "starting_structure": "a calculated one from the Materials Project"}, "ground_state": {"method": "r²SCAN", "program": "dft", "energy_above_hull_meV_per_atom": 8, "band_gap_eV": 5.92, "magnetic_order": "none"}, "notes_on_the_results": {"notes": ["Spin–orbit coupling doesn't change the gap in r²SCAN on this structure, and so is taken not to change HSE06's."], "on_the_method": {"known_error": "In our tests on 19 crystals other than halides to which it gave over 6 eV, HSE06 missed the measured gap, mostly an edge of absorption, by 0.65 eV on average, and was usually too narrow."}}, "run_times": {"this_property": ["HSE06 single point with band energies (24 atoms, 24 k-points, bands at 4 k-points): 31 s on 16 vCPUs (Intel Xeon).", "r²SCAN+SOC single point with band energies (24 atoms, 36 k-points, with a search for the band edges over many further k-points): 23 s on 16 vCPUs (Intel Xeon).", "Together these used 14 vCPU-minutes.", "Of these, the runs added for a study of the band edges with spin–orbit coupling (methods run: r²SCAN+SOC) used 6.1 vCPU-minutes.", "A calculation may also rest on runs that weren't added for it."]}}